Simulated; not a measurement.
{"formula": "PuTi2O6", "space_group": "C2/m", "property": "relaxed structure and formation energy", "method": {"name": "r²SCAN", "program": "dft", "known_error": "On compounds of Pa to Cm in our tests, with or without rVV10, it missed over 50 measured formation enthalpies by 0.07 to 0.08 eV per atom and 147 volumes by 2.2% on average."}, "notes": ["A learned potential took the relaxation's first steps, and DFT finished it. No distortion of lower symmetry was looked for, except any that an order of spins or orbitals brings, so the crystal may be unstable against one.", "The values with spin–orbit coupling rest on a further run, with no atom moved and the spins started along c. All the others leave it out. With Pa to Cm we haven't tested the coupling's effect on the formation energy against measurement, and it can differ much between functionals and between programs.", "The hull is built from a list of measured and predicted phases of these elements, in the same method. Most of those were relaxed by a learned potential and then loosely by DFT, which in a few left the potential's cell as it was.", "In our tests the cohesive energies of 22 transition metals missed by 0.4 eV per atom on average, and a compound carries its elements' errors in proportion.", "In our tests the cohesive energies of Th to Cm missed by up to 1 eV per atom.", "The density takes Pu's mass number as 244.", "A label such as O1 counts that element's sites, in the structure's order.", "A partly filled 5f shell has several states in r²SCAN, and a calculation can end in one that is up to 0.1 eV per atom above the lowest, with another gap and another ranking of the magnetic orders.", "The moments on plutonium are the spins alone, without the orbital moment, which opposes the spin and is usually as large or larger. The real moments on plutonium, and their order, may be quite different, or they may vanish.", "Plutonium has no stable isotope, so this crystal is radioactive.", "r²SCAN can choose the wrong magnetic order, or give one to a crystal that really has none."], "caution": "Some of these results are doubtful; see the notes after them.", "structure": {"cell": {"a": 9.836, "b": 3.751, "c": 6.91, "beta": 119.43}, "sites": [["Pu", "2a", 0, 0, 0], ["Ti", "4i", 0.1775, 0, 0.6121], ["O", "4i", 0.0235, 0, 0.6926], ["O", "4i", 0.2765, 0, 0.4], ["O", "4i", 0.3509, 0, 0.8987]], "relaxed_in": "r²SCAN", "before_relaxation": {"source": "a calculated one from the Open Quantum Materials Database", "space_group": "C2/m", "cell": {"a": 9.861, "b": 3.771, "c": 6.92, "beta": 119.32}, "sites": [["Pu", "2a", 0, 0, 0], ["Ti", "4i", 0.1775, 0, 0.6107], ["O", "4i", 0.0224, 0, 0.6931], ["O", "4i", 0.2775, 0, 0.4014], ["O", "4i", 0.3493, 0, 0.9018]]}}, "values": {"formation_energy_eV_per_atom": -3.411, "energy_above_hull_meV_per_atom": 0, "cohesive_energy_eV_per_atom": 6.71, "band_gap_eV": 1.11, "gap_is_direct": false, "least_direct_gap_eV": 1.3, "density_g_per_cm3": 6.52, "volume_Å3_per_atom": 12.34, "magnetic_order": "ferromagnetic", "kind_of_order_is_decided_in_this_method": true, "net_moment_μB_per_formula_unit": 4.0, "formation_energy_with_spin_orbit_eV_per_atom": -3.422, "band_gap_with_spin_orbit_eV": 1.04, "dimensions_of_bonding": 3, "is_polar": false, "nearest_neighbours_Å": {"Ti–O": 1.85, "Pu–O": 2.25}, "neighbours": {"Pu": "8 O (2 at 2.25, 4 at 2.27 and 2 at 2.77 Å)", "Ti": "6 O at 1.85 to 2.12 Å [TiO₆ octahedron, uneven bonds, angles 77 to 105°]", "O1": "2 Ti at 1.85 and 2.06 Å and 1 Pu at 2.25 Å", "O2": "3 Ti (2 at 1.94 and 1 at 2.12 Å) and 1 Pu at 2.77 Å", "O3": "1 Ti at 1.87 Å and 2 Pu at 2.27 Å"}, "shortest_distances_of_other_pairs_Å": {"Ti–Ti": 3.05, "Pu–Ti": 3.52, "Pu–Pu": 3.75}, "lowest_mixture_of_other_formulas": [{"formula": "TiO2", "space_group": "I4_1/amd", "share_of_atoms": 0.667, "formation_energy_eV_per_atom": -3.326, "structure_is_from": "the Materials Project"}, {"formula": "PuO2", "space_group": "Fm-3m", "share_of_atoms": 0.333, "formation_energy_eV_per_atom": -3.581, "structure_is_from": "the Materials Project"}], "energy_above_that_mixture_meV_per_atom": 0}, "notes_on_the_results": {"notes": ["Through its 8 O, Pu shares edges with 2 Pu and 6 Ti, and corners with 2 Ti. Through its 6 O, Ti shares edges with 3 Pu and 3 Ti, and corners with 1 Pu and 2 Ti (Ti–O–Ti 150°).", "The formation energy is relative to distorted δ-Pu (not its usual form, antiferromagnetic in r²SCAN, unlike the real metal), ω-Ti (lower in r²SCAN than its usual form) and O₂ molecules.", "The TiO₂ in the mixture lies 14 meV per atom below its usual form, which is in space group P4_2/mnm (COD 9001681).", "Learned potentials relaxed some other structures of this formula and put them higher, and DFT didn't calculate them, so one may still be lower. The nearest is in space group P-31m, and is estimated to lie about 45 meV per atom higher.", "The relaxed crystal is itself among the listed phases, one built by analogy with a form of UTi₂O₆.", "The band gap is indirect, from Γ to the zone-boundary point k = (0.5, 0.5, −0.5). Both edges of the gap belong to the majority spin. The least direct gap within one spin lies at Γ. r²SCAN puts the filled 5f levels of plutonium too high and the empty ones too low, so the real gap may be much wider than r²SCAN's, as it was by 1.5 to 2 eV in our tests of three dioxides. Here k is in the reciprocal axes of the conventional cell."]}, "run_times": {"relaxation_and_ground_state": ["The learned potential PET-OMat, first guess at the structure, which DFT may not use (9 atoms): 8 s on 4 vCPUs (AMD EPYC).", "r²SCAN single point, 8 runs (spin-polarised): from 18 s (9 atoms, 100 k-points, light settings) to 48 s (18 atoms, 48 k-points, light settings) on 4 vCPUs (Intel Xeon), summing to 4.3 min.", "r²SCAN single point, 7 runs (spin-polarised): from 9 s (18 atoms, 50 k-points, light settings) to 71 s (36 atoms, 100 k-points) on 16 vCPUs, summing to 5.2 min.", "r²SCAN relaxation (9 atoms, 100 k-points, spin-polarised, 9 steps): 28 s on 16 vCPUs (AMD EPYC).", "r²SCAN single point with band energies, 2 runs (9 atoms, 400 k-points, spin-polarised): 32 s (bands at 47 k-points) and 40 s (bands at 158 k-points) on 16 vCPUs (Intel Xeon).", "r²SCAN single point with band energies (9 atoms, 60 k-points, bands at 18 k-points, spin-polarised): 35 s on 4 vCPUs (Intel Xeon).", "r²SCAN+SOC single point with band energies (9 atoms, 60 k-points, bands at 18 k-points): 49 s on 16 vCPUs (Intel Xeon).", "Together these used 2.4 vCPU-hours."]}}